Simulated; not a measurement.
{"formula": "Fe3IrP8", "space_group": "P2/m", "property": "Bader charges", "method": {"name": "r²SCAN, with Bader's analysis of the density", "program": "our DFT code", "known_error": "In our tests on over 100 crystals, our DFT code's and VASP's mean charges of an element differed by 0.01 e in the median, and by about 0.3 e at most, in perchlorates, where our DFT code's match a calculation with all the electrons."}, "notes": ["Sites are numbered by element in the order of the structure's list, and are given only where an element's atoms differ by 0.05 e or more.", "A Bader charge is not an oxidation state: in a salt it's usually smaller, and in an alloy it also counts how the atoms share the space.", "Our own script averages the atoms' charges, and gives any maximum of the density on a bond between two like atoms of a non-metal or metalloid to those atoms.", "Electrons between the atoms, as in an electride, count as an atom's unless the density has a maximum there.", "The values leave out spin–orbit coupling.", "The remaining notes are on the crystal's structure and ground state.", "r²SCAN puts the magnetic metals Cr, Fe and Co too low in energy beside many of their compounds, so one that has been made can seem unstable, most of all where that element is among its competing phases.", "r²SCAN can give a metal moments that are too large, or that the real one lacks, and can choose the wrong order."], "caution": "The crystal's structure or ground state is in some doubt; see the notes after the results.", "structure": {"cell": {"a": 4.956, "b": 2.823, "c": 11.377, "beta": 89.99}, "sites": [["Fe", "1a", 0, 0, 0], ["Fe", "2n", 0.4972, 0.5, 0.7525], ["Ir", "1c", 0, 0, 0.5], ["P", "2m", 0.174, 0, 0.6955], ["P", "2m", 0.1777, 0, 0.1818], ["P", "2n", 0.3264, 0.5, 0.936], ["P", "2n", 0.3487, 0.5, 0.4279]], "relaxed_in": "r²SCAN", "starting_structure": "a calculated one, made by putting other elements into a structure from the Materials Project or the Crystallography Open Database and relaxing it with the learned potential PET-OMat"}, "values": {"mean_charges_e": {"Fe": 0.38, "Ir": -0.11, "P": -0.13}, "charges_of_unlike_sites_e": {"P1": -0.14, "P2": -0.19, "P3": -0.19, "P4": 0.0}, "mean_basin_volumes_Å3": {"Fe": 9.6, "Ir": 15.6, "P": 14.3}}, "ground_state": {"method": "r²SCAN", "program": "our DFT code", "energy_above_hull_meV_per_atom": 62, "magnetic_order": "ferromagnetic", "kind_of_order_is_decided_in_this_method": false}, "notes_on_the_results": {"notes": ["The remaining notes are on the crystal's structure and ground state.", "The magnetic order is undecided, since the lowest states are too close to rank with confidence."]}, "run_times": {"this_property": ["Our DFT code, r²SCAN single point with Bader charges (12 atoms, 640 k-points, spin-polarised): 51 s on 16 vCPUs (AMD EPYC)."]}}